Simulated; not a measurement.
{"material": "Al0.75Sc0.25N with Gd on 2.08% of the cation sites, stress-free", "series": ["Al0.75Sc0.25N with 1 X on cation sites, in a cell of 48 formula units, stress-free: the element X changes", "Wurtzites with 1 Gd on cation sites, in a cell of 48 formula units, stress-free: the host changes", "Al0.75Sc0.25N with n Gd on cation sites, in a cell of 48 formula units, stress-free: the number n changes"], "method": "Plane-wave PAW DFT in our DFT code, with static nuclei, in a neutral periodic cell of 48 formula units, Al35Sc12GdN48. Structures were searched with the learned potential PET-MAD, which also proposed the steps, and relaxed on r²SCAN+rVV10's forces at the k-point (¼, ¼, ¼). Values in r²SCAN, PBEsol and LDA are each relaxed again in that functional, on its own lattice, and HSE06's are single points on the r²SCAN+rVV10 structures. Energies, gaps and charges are taken on four k-points that include Γ, after a search for lower electronic states, which also tries spin in the main method, and in the others if the gap is narrow. A gap is between the last filled and the first empty level there, a defect's included. The smooth cutoff is centred at 570 eV, or 510 eV in HSE06. The cell's size and c/a are free, and it keeps its hexagonal shape. The cations are in one fixed quasi-random arrangement. The 4f shell of Gd is held in the core. Coordinations are Hoppe's effective ones, with their weighted bond lengths. The dopants' and vacancies' sites aren't searched again in the reversed state, so it can differ in energy. Uniform reversal is a climbing elastic band on which the columns of atoms along c are held in step. The atoms are otherwise free. A barrier is its top over the starting state. That top wasn't tested for a second unstable direction, so a lower way may lie beside it. The polarisation is half the charge that a reversal moves along c, by Berry phases. Those phases, and the images' and the reversed state's energies, are at (¼, ¼, ¼). The steepest slope is the field along c at which the band's own path would run downhill throughout. Nothing is relaxed in a field, so it only estimates the intrinsic coercive field. Real films switch by nuclei and moving walls, at lower fields. The free path holds no atoms, and its barrier depends on the cell's size. It was searched with PET-MAD, on which its way between the saddles rests. The other methods have only the saddle that is highest in the main one.", "known_errors": ["The checks against measurements give mean differences, for r²SCAN+rVV10 unless another method is named. Our marks were set beforehand. A value's is in brackets, and changes between compositions or stresses have to be within 50% of their size, with 80% going the right way.", "The polarisation, against the remanent one of AlScN, AlBN, AlYN, AlGdN, GaScN and ZnMgO films: 7% off on 15 values (mark 10%); the changes are 37% off; 6 of 6 go the right way. This met our marks.", "The steepest slope of a uniform reversal's energy against its polarisation, in stress-free cells, against alloy films' coercive fields: 4.0 times as large on 9 values (mark 50%). This missed our marks. In clamped AlScN it's 6 times. Films switch by nuclei and moving walls.", "That slope's relative changes, against those of coercive fields: the changes are 39% off; 12 of 14 go the right way. This met our marks.", "Barriers have no measured values. Other dopants weren't checked, nor the effects of vacancies.", "VASP's r²SCAN+rVV10 differs by 1% on 6 barriers (of 228 meV per formula unit on average).", "In undoped crystals, on 24 barriers (of 409 meV per formula unit on average), the differences from the RPA are 3% for r²SCAN+rVV10, 4% for r²SCAN, 8% for PBEsol, 4% for LDA and 2% for HSE06.", "The free path is searched twice, the second time harder, and the lower sound one is kept. ", "Our DFT code warns that the Berry phases' mesh is coarse, but 2×2×4 k-points changed 7 polarisations by 0.2% at most.", "Another quasi-random arrangement of the dopants changed 12 uniform barriers by 4% on average, and 19 meV per formula unit at most."], "starting_state": {"r²SCAN+rVV10": {"a_A": 3.233, "c_A": 5.021, "c_over_a": 1.553, "mean_u": 0.3909, "least_and_most_buckling_of_a_column_A": [0.34, 0.64], "volume_per_cation_site_A3": 22.72, "by_element": {"Al": {"coordination": 4.0, "bond_A": 1.904, "bader_charge_e": 2.49}, "Sc": {"coordination": 4.0, "bond_A": 2.075, "bader_charge_e": 1.88}, "Gd": {"coordination": 4.0, "bond_A": 2.214, "bader_charge_e": 1.84}, "N": {"coordination": 3.8, "bond_A": 1.935, "bader_charge_e": -2.33}}}, "gap_eV": {"r²SCAN+rVV10": 3.9, "HSE06": 4.75}}, "uniform_reversal": {"by the layered hexagonal structure": {"motion": "Each buckled layer flattens, and buckles the other way.", "barrier_meV_per_formula_unit": {"r²SCAN+rVV10": 128.0, "r²SCAN": 137.4, "PBEsol": 93.8, "LDA": 88.7, "HSE06": 125.8}, "polarisation_uC_per_cm2": {"r²SCAN+rVV10": 116.3, "r²SCAN": 116.5, "PBEsol": 114.8, "LDA": 115.9}, "steepest_slope_as_a_field_there_and_back_MV_per_cm": {"r²SCAN+rVV10": [18.0, 17.0], "r²SCAN": [19.1, 18.2], "PBEsol": [14.0, 13.3], "LDA": [13.6, 12.9]}, "reversed_state's_energy_meV_per_formula_unit": {"r²SCAN+rVV10": 9.6, "r²SCAN": 9.3, "PBEsol": 8.2, "LDA": 8.9}, "r²SCAN+rVV10": {"anions'_mean_travel_against_the_cations_A": 1.101, "effective_charge_of_an_anion_over_that_travel_e": -3.0, "images": {"charge_switched_uC_per_cm2": [0.0, 7.7, 18.6, 34.6, 57.1, 87.3, 121.9, 148.0, 177.4, 199.2, 214.6, 225.1, 232.5], "energy_meV_per_formula_unit": [0.0, 8.9, 34.8, 73.9, 111.2, 125.8, 123.8, 127.6, 112.8, 77.5, 41.5, 18.0, 9.6], "largest_force_left_eV_per_A": 0.06}}, "top": {"r²SCAN+rVV10": {"a_A": 3.389, "c_A": 4.361, "c_over_a": 1.287, "mean_u": 0.5279, "least_and_most_buckling_of_a_column_A": [-0.14, -0.08], "volume_per_cation_site_A3": 21.69, "by_element": {"Al": {"coordination": 4.3, "bond_A": 1.952, "bader_charge_e": 2.51}, "Sc": {"coordination": 4.7, "bond_A": 2.101, "bader_charge_e": 1.88}, "Gd": {"coordination": 4.8, "bond_A": 2.223, "bader_charge_e": 1.84}, "N": {"coordination": 4.2, "bond_A": 1.984, "bader_charge_e": -2.34}}}, "gap_eV": {"r²SCAN+rVV10": 2.23, "HSE06": 3.07}}}}, "lowest_free_path_found": {"search": "PET-MAD relaxed 10 paths, towards 1 reversed state. The one that was kept, by its r²SCAN+rVV10 top, began as the route by the layered hexagonal structure, taken by single columns. It has 22 high summits in PET-MAD, of which r²SCAN+rVV10 refined 1.", "barrier_meV_per_formula_unit": {"r²SCAN+rVV10": 74.8, "r²SCAN": 72.5, "PBEsol": 66.9, "LDA": 69.4, "HSE06": 71.3}, "r²SCAN+rVV10": {"barrier_eV_per_cell": 3.59, "barrier_over_the_lowest_uniform_one": 0.58, "columns_at_the_top": {"under a fifth of the way": 10, "on their way": 1, "over four fifths of the way": 13}}, "top": {"r²SCAN+rVV10": {"a_A": 3.252, "c_A": 5.021, "c_over_a": 1.544, "mean_u": 0.518, "least_and_most_buckling_of_a_column_A": [-0.63, 0.65], "volume_per_cation_site_A3": 22.99, "by_element": {"Al": {"coordination": 3.9, "bond_A": 1.901, "bader_charge_e": 2.5}, "Sc": {"coordination": 4.0, "bond_A": 2.076, "bader_charge_e": 1.88}, "Gd": {"coordination": 4.0, "bond_A": 2.232, "bader_charge_e": 1.86}, "N": {"coordination": 3.8, "bond_A": 1.933, "bader_charge_e": -2.33}}}, "gap_eV": {"r²SCAN+rVV10": 3.34, "HSE06": 4.19}}}, "changes": {"from": "AlN with Sc on 25% of the cation sites, stress-free", "the barrier to uniform reversal by the layered hexagonal structure, in meV per formula unit": {"r²SCAN+rVV10": 10.6, "r²SCAN": 10.6, "PBEsol": 8.4, "LDA": 8.9, "HSE06": 10.5, "methods_agree_on_the_sign": "yes"}, "the barrier on the lowest free path found, in meV per formula unit": {"r²SCAN+rVV10": -0.4, "r²SCAN": -0.7, "PBEsol": -4.5, "LDA": -4.0, "HSE06": -1.0, "methods_agree_on_the_sign": "too close to tell"}, "the polarisation that reverses by the layered hexagonal structure, in μC/cm²": {"r²SCAN+rVV10": -0.6, "r²SCAN": -0.8, "PBEsol": -0.8, "LDA": -0.7, "methods_agree_on_the_sign": "yes"}}, "r²SCAN+rVV10_structure_at_the_top_by_the_layered_hexagonal_structure": {"cell_A": [[10.166, 0.0, 0.0], [0.0, 11.739, 0.0], [0.0, 0.0, 8.723]], "fractional_positions": {"Al": "0.9963 0.0048 0.9644; 0.1571 0.2503 0.9671; 0.9984 0.1641 0.2172; 0.1658 0.4061 0.2100; 0.9960 0.0033 0.4664; 0.1592 0.2489 0.4631; 0.9965 0.1666 0.7137; 0.1578 0.4117 0.7198; 0.9953 0.4935 0.9516; 0.1625 0.9263 0.2192; 0.9973 0.4916 0.4783; 0.1637 0.7563 0.4693; 0.9947 0.6647 0.7113; 0.1587 0.9212 0.7107; 0.3305 0.1714 0.2145; 0.5000 0.4155 0.2139; 0.5053 0.2499 0.4608; 0.3303 0.4965 0.9632; 0.5066 0.7472 0.9565; 0.5034 0.9198 0.2178; 0.5055 0.7533 0.4736; 0.5073 0.9167 0.7134; 0.8370 0.2487 0.9571; 0.6715 0.1635 0.2242; 0.6711 0.9996 0.4640; 0.8343 0.2456 0.4734; 0.6717 0.1632 0.7084; 0.8329 0.4146 0.7119; 0.6721 0.5045 0.9655; 0.8317 0.7515 0.9506; 0.8365 0.9233 0.2215; 0.6702 0.4993 0.4647; 0.8316 0.7563 0.4795; 0.6734 0.6684 0.7099; 0.8367 0.9207 0.7100", "Sc": "0.1605 0.7554 0.9610; 0.3319 0.9991 0.9684; 0.5077 0.2518 0.9762; 0.3351 0.0001 0.4664; 0.3298 0.1726 0.7180; 0.5086 0.4179 0.7195; 0.3380 0.6682 0.2174; 0.3273 0.4913 0.4669; 0.3331 0.6692 0.7153; 0.6743 0.9969 0.9697; 0.8321 0.4049 0.2196; 0.6653 0.6726 0.2214", "Gd": "0.9966 0.6633 0.2201", "N": "0.9988 0.0040 0.2317; 0.1625 0.2450 0.2273; 0.9998 0.1649 0.4814; 0.1529 0.4062 0.4860; 0.9977 0.0044 0.7292; 0.1497 0.2525 0.7341; 0.9957 0.1675 0.9795; 0.1606 0.4157 0.9746; 0.0091 0.4783 0.2386; 0.1748 0.7688 0.2363; 0.9991 0.6633 0.4933; 0.1530 0.9181 0.4797; 0.9968 0.4967 0.7223; 0.1534 0.7588 0.7222; 0.9844 0.6569 0.9586; 0.1528 0.9267 0.9820; 0.3353 0.0051 0.2278; 0.5032 0.2481 0.2325; 0.3320 0.1810 0.4740; 0.5125 0.4120 0.4760; 0.3334 0.9902 0.7260; 0.5151 0.2434 0.7286; 0.3222 0.1766 0.9843; 0.5038 0.4294 0.9825; 0.3294 0.4836 0.2233; 0.5002 0.7639 0.2382; 0.3333 0.6753 0.4791; 0.5142 0.9146 0.4821; 0.3206 0.4913 0.7336; 0.5148 0.7545 0.7240; 0.3430 0.6629 0.9751; 0.5027 0.9046 0.9806; 0.6680 0.0011 0.2346; 0.8352 0.2336 0.2400; 0.6672 0.1639 0.4766; 0.8300 0.4126 0.4862; 0.6713 0.0007 0.7242; 0.8327 0.2475 0.7215; 0.6832 0.1698 0.9866; 0.8333 0.4119 0.9703; 0.6583 0.4962 0.2299; 0.8247 0.7699 0.2442; 0.6683 0.6645 0.4850; 0.8353 0.9223 0.4827; 0.6824 0.5086 0.7317; 0.8331 0.7560 0.7169; 0.6714 0.6694 0.9718; 0.8480 0.9093 0.9794"}}, "run_times": ["one route's r²SCAN+rVV10 relaxations and elastic bands in our DFT code, with starts and steps from PET-MAD (96 atoms): 642 s on 8 vCPUs (AMD EPYC).", "a search for paths with PET-MAD, and its r²SCAN+rVV10 saddles in our DFT code, 2 runs (96 atoms): 1,847 to 5,090 s each on 16 vCPUs (AMD EPYC, Intel Xeon).", "r²SCAN+rVV10 single points in our DFT code, with a search for lower electronic states and Bader charges (96 atoms): 880 s on 8 vCPUs (Intel Xeon).", "the phases, bands and saddle relaxed again in r²SCAN, in our DFT code, with steps from PET-MAD (96 atoms): 405 s on 8 vCPUs (Intel Xeon).", "r²SCAN single points in our DFT code, with a search for lower electronic states (96 atoms): 262 s on 8 vCPUs (Intel Xeon).", "the phases, bands and saddle relaxed again in PBEsol, in our DFT code, with steps from PET-MAD (96 atoms): 1,242 s on 8 vCPUs (Intel Xeon).", "PBEsol single points in our DFT code, with a search for lower electronic states (96 atoms): 427 s on 8 vCPUs (Intel Xeon).", "the phases, bands and saddle relaxed again in LDA, in our DFT code, with steps from PET-MAD (96 atoms): 338 s on 8 vCPUs (Intel Xeon).", "LDA single points in our DFT code, with a search for lower electronic states (96 atoms): 151 s on 8 vCPUs (Intel Xeon).", "HSE06 single points in our DFT code, with a search for lower electronic states (96 atoms): 783 s on 16 vCPUs (AMD EPYC).", "r²SCAN+rVV10 single points in our DFT code, with a search for lower electronic states and Berry phases (96 atoms): 917 s on 8 vCPUs (Intel Xeon).", "r²SCAN single points in our DFT code, with a search for lower electronic states and Berry phases (96 atoms): 347 s on 8 vCPUs (Intel Xeon).", "PBEsol single points in our DFT code, with a search for lower electronic states and Berry phases (96 atoms): 766 s on 8 vCPUs (Intel Xeon).", "LDA single points in our DFT code, with a search for lower electronic states and Berry phases (96 atoms): 396 s on 8 vCPUs (Intel Xeon)."]}